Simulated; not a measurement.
{"formula": "Nb2RhTe6", "space_group": "C2/m", "property": "relaxed structure and formation energy", "method": {"name": "r²SCAN+rVV10", "program": "dft", "known_error": "On layered crystals in our tests, it missed measured formation enthalpies by 0.08 eV per atom and volumes by 1.9% on average. Its competing phases and elements may have used any of our builds. Put on one zero, their energies agreed within 0.13 meV per atom in nine of ten, but about one magnetic run in fifty ended in another state."}, "notes": ["A learned potential took the relaxation's first steps, and DFT finished it. No distortion of lower symmetry was looked for, except any that an order of spins or orbitals brings, so the crystal may be unstable against one.", "The values with spin–orbit coupling rest on a further run, with no atom moved. All the others leave it out.", "The hull is built from a list of measured and predicted phases of these elements, in the same method. Most of those were relaxed by a learned potential and then loosely by DFT, which in a few left the potential's cell as it was.", "In our tests the cohesive energies of 22 transition metals missed by 0.4 eV per atom on average, and a compound carries its elements' errors in proportion.", "The states at the Fermi level are averaged over about 0.1 eV.", "A label such as Te1 counts that element's sites, in the structure's order.", "The formation energy is relative to fcc Rh, bcc Nb and trigonal Te.", "Our list of phases has no other structure of this formula, so none was compared."], "structure": {"cell": {"a": 14.961, "b": 3.611, "c": 9.092, "beta": 104.17}, "sites": [["Rh", "2a", 0, 0, 0], ["Nb", "4i", 0.3166, 0, 0.6226], ["Te", "4i", 0.1275, 0, 0.5701], ["Te", "4i", 0.1798, 0, 0.1311], ["Te", "4i", 0.4943, 0, 0.2079]], "relaxed_in": "r²SCAN+rVV10", "before_relaxation": {"source": "a calculated one from the Alexandria database", "space_group": "C2/m", "cell": {"a": 15.336, "b": 3.608, "c": 9.19, "beta": 104.37}, "sites": [["Rh", "2a", 0, 0, 0], ["Nb", "4i", 0.3155, 0, 0.6206], ["Te", "4i", 0.1294, 0, 0.5726], ["Te", "4i", 0.1771, 0, 0.1323], ["Te", "4i", 0.499, 0, 0.2115]]}}, "values": {"formation_energy_eV_per_atom": -0.464, "energy_above_hull_meV_per_atom": 66, "cohesive_energy_eV_per_atom": 4.28, "band_gap_eV": 0.0, "states_at_fermi_level_per_eV_per_atom": 0.46, "unenhanced_sommerfeld_coefficient_mJ_per_K2_per_mol_of_atoms": 1.09, "density_g_per_cm3": 7.35, "volume_Å3_per_atom": 26.46, "magnetic_order": "none", "formation_energy_with_spin_orbit_eV_per_atom": -0.462, "band_gap_with_spin_orbit_eV": 0.0, "states_at_fermi_level_with_spin_orbit_per_eV_per_atom": 0.46, "dimensions_of_bonding": 2, "is_polar": false, "nearest_neighbours_Å": {"Rh–Te": 2.63, "Nb–Te": 2.75}, "neighbours": {"Rh": "6 Te (4 at 2.63 and 2 at 2.66 Å) [RhTe₆ octahedron, angles 83 to 97°]", "Nb": "6 Te (1 at 2.75, 2 at 2.78 and 3 at 2.87 Å) and 2 Nb at 3.17 Å [NbTe₆ octahedron, angles 76 to 110°]", "Te1": "3 Nb (1 at 2.75 and 2 at 2.78 Å)", "Te2": "1 Rh at 2.66 Å and 2 Nb at 2.87 Å", "Te3": "2 Rh at 2.63 Å and 1 Nb at 2.87 Å"}, "shortest_distances_of_other_pairs_Å": {"Rh–Rh": 3.61}, "lowest_mixture_of_other_formulas": [{"formula": "NbRhTe4", "space_group": "Pmn2_1", "share_of_atoms": 0.667, "formation_energy_eV_per_atom": -0.522, "structure_is_by_analogy": true}, {"formula": "NbTe2", "space_group": "C2/m", "share_of_atoms": 0.333, "formation_energy_eV_per_atom": -0.547, "structure_is_from": "the Materials Project"}], "energy_above_that_mixture_meV_per_atom": 66}, "notes_on_the_results": {"notes": ["Through its 6 Te, Rh shares edges with 2 Rh and 4 Nb. Through its 6 Te, Nb shares edges with 2 Rh and 4 Nb.", "The strongest bonds, judged by their lengths, form layers, and the shortest contact between those is Te–Te at 3.53 Å.", "No lower state came from starting with parallel or opposed spins."]}, "run_times": {"relaxation_and_ground_state": ["The learned potential PET-MAD, first guess at the structure, which DFT may not use (9 atoms): 12 s on 4 vCPUs (AMD EPYC).", "r²SCAN+rVV10 single point, 5 runs (9 atoms): from 12 s (144 k-points, light settings) to 15 s (36 k-points, spin-polarised) on 4 vCPUs (AMD EPYC), summing to 67 s.", "r²SCAN+rVV10 single point, 8 runs (spin-polarised, light settings): from 9 s (9 atoms, 144 k-points) to 31 s (18 atoms, 72 k-points) on 16 vCPUs (AMD EPYC), summing to 2.1 min.", "r²SCAN+rVV10 relaxation, 2 runs (9 atoms): 14 s (160 k-points, 9 steps) and 26 s (432 k-points, 7 steps) on 16 vCPUs (AMD EPYC).", "r²SCAN+rVV10 single point with band energies (9 atoms, 240 k-points, bands at 282 k-points): 15 s on 16 vCPUs (AMD EPYC).", "r²SCAN+rVV10 single point with density of states (9 atoms, 96 k-points, 768-point k-mesh for the density of states): 18 s on 16 vCPUs (AMD EPYC).", "r²SCAN+rVV10+SOC single point with density of states (9 atoms, 96 k-points, 768-point k-mesh for the density of states): 44 s on 16 vCPUs (AMD EPYC).", "Together these used 71 vCPU-minutes."]}}